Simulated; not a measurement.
{"formula": "Ag2CuF4", "space_group": "I4/mmm", "property": "electric field gradients and quadrupole couplings", "method": {"name": "r²SCAN+U (U = 3 eV on Cu)", "program": "dft", "known_error": "In our tests on 74 crystals, none a known magnet or with a U, 83 quadrupole couplings lay typically 10% from the measured ones, but small ones can be far off, and in four salts with nearly degenerate d orbitals Fe's Mössbauer splittings were mostly 1.6 to 3 times too large."}, "notes": ["The gradients are for atoms at rest. Vzz is the tensor's principal value of largest size. A coupling is the size of eQVzz/h, for the isotope's tabulated quadrupole moment Q (Stone, IAEA, INDC(NDS)-0833, 2021). A site's number counts its element's sites in the structure's order.", "The gradients are those of the magnetic state, whose order, uneven filling of the orbitals or slight distortion can give a site a gradient or an asymmetry that the structure's symmetry forbids. Where it makes a site's atoms differ, the largest is given. An NQR line leaves out the hyperfine field of that order, which would split it.", "The remaining notes are on the crystal's structure and ground state.", "In our tests on five chlorides and bromides, the gap in r²SCAN with a U was up to 1.5 eV too narrow. We have tested no fluoride, whose gap may be several eV too narrow.", "r²SCAN+U can choose the wrong magnetic order, or give one to a crystal that really has none.", "Where Cu is beyond divalent, the gap and the moments can be false: r²SCAN with a U gave both to LaCuO₃, whose films are paramagnetic metals (Wang et al., arXiv:2504.07369, 2025)."], "caution": "Some of these results are doubtful; see the notes after them.", "values": {"sites": {"Ag": {"Vzz_1e21_V_per_m2": -5.04, "asymmetry": 0.0}, "Cu": {"Vzz_1e21_V_per_m2": 28.0, "asymmetry": 0.0, "Vzz_axis": "along c (towards a neighbouring F)", "isotope": "63Cu", "quadrupole_coupling_size_MHz": 149, "highest_NQR_line_MHz": 74.5}, "F1": {"Vzz_1e21_V_per_m2": 5.0, "asymmetry": 0.82}, "F2": {"Vzz_1e21_V_per_m2": 11.0, "asymmetry": 0.0}}}, "structure": {"cell": {"a": 4.101, "c": 11.484}, "sites": [["Ag", "4e", 0, 0, 0.3619], ["Cu", "2a", 0, 0, 0], ["F", "4c", 0, 0.5, 0], ["F", "4e", 0, 0, 0.1646]], "relaxed_in": "r²SCAN+U (U = 3 eV on Cu)", "starting_structure": "a calculated one from the Alexandria database"}, "ground_state": {"method": "r²SCAN+U", "program": "dft", "energy_above_hull_meV_per_atom": 57, "magnetic_order": "antiferromagnetic"}, "notes_on_the_results": {"notes": ["By Löwdin's projections, Cu's d orbitals hold 9.17 electrons, and dxy + dx²−y² − (dxz + dyz)/2 − dz² is +0.79, with z along the axis of Vzz. These counts move charge from anions to cations, so they compare only between sites with like neighbours, and to about 0.03 electron. A positive imbalance makes Vzz more positive, but uneven p orbitals, which aren't counted, often outweigh it.", "Where the asymmetry is near 1, Vzz's sign and axis say little.", "The remaining notes are on the crystal's structure and ground state.", "The crystal lies 57 meV per atom above another structure of this formula, one from our own calculations in space group P2_1/c.", "The electrons with a U may settle in several states, and this is the lowest that a search found in this cell."]}, "run_times": {"this_property": ["r²SCAN+U single point with electric field gradients (14 atoms, 200 k-points, spin-polarised): 15 s on 16 vCPUs (AMD EPYC).", "r²SCAN+U single point (14 atoms, 200 k-points, spin-polarised): 20 s on 16 vCPUs (AMD EPYC).", "Together these used 9.3 vCPU-minutes."]}}